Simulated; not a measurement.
{"formula": "AuNb2Se6", "space_group": "C2/m", "property": "relaxed structure and formation energy", "method": {"name": "r²SCAN+rVV10", "program": "dft", "known_error": "On layered crystals in our tests, it missed measured formation enthalpies by 0.08 eV per atom and volumes by 1.9% on average. Its competing phases and elements may have used any of our builds. Put on one zero, their energies agreed within 0.13 meV per atom in nine of ten, but about one magnetic run in fifty ended in another state."}, "notes": ["A learned potential took the relaxation's first steps, and DFT finished it. No distortion of lower symmetry was looked for, except any that an order of spins or orbitals brings, so the crystal may be unstable against one.", "The values with spin–orbit coupling rest on a further run, with no atom moved. All the others leave it out.", "The hull is built from a list of measured and predicted phases of these elements, in the same method. Most of those were relaxed by a learned potential and then loosely by DFT, which in a few left the potential's cell as it was.", "In our tests the cohesive energies of 22 transition metals missed by 0.4 eV per atom on average, and a compound carries its elements' errors in proportion.", "The states at the Fermi level are averaged over about 0.1 eV.", "A label such as Se1 counts that element's sites, in the structure's order.", "The formation energy is relative to fcc Au, bcc Nb and trigonal Se.", "Our list of phases has no other structure of this formula, so none was compared."], "structure": {"cell": {"a": 12.597, "b": 3.423, "c": 10.543, "beta": 116.24}, "sites": [["Au", "2a", 0, 0, 0], ["Nb", "4i", 0.3176, 0, 0.7083], ["Se", "4i", 0.01, 0, 0.2435], ["Se", "4i", 0.223, 0, 0.131], ["Se", "4i", 0.3413, 0, 0.46]], "relaxed_in": "r²SCAN+rVV10", "before_relaxation": {"source": "a calculated one from the Alexandria database", "space_group": "C2/m", "cell": {"a": 13.534, "b": 3.419, "c": 11.054, "beta": 119.84}, "sites": [["Au", "2a", 0, 0, 0], ["Nb", "4i", 0.3192, 0, 0.7081], ["Se", "4i", 0.015, 0, 0.2393], ["Se", "4i", 0.2196, 0, 0.1405], ["Se", "4i", 0.3373, 0, 0.4678]]}}, "values": {"formation_energy_eV_per_atom": -0.695, "energy_above_hull_meV_per_atom": 20, "cohesive_energy_eV_per_atom": 4.42, "band_gap_eV": 0.0, "states_at_fermi_level_per_eV_per_atom": 0.34, "unenhanced_sommerfeld_coefficient_mJ_per_K2_per_mol_of_atoms": 0.8, "density_g_per_cm3": 6.98, "volume_Å3_per_atom": 22.65, "magnetic_order": "none", "formation_energy_with_spin_orbit_eV_per_atom": -0.698, "band_gap_with_spin_orbit_eV": 0.0, "states_at_fermi_level_with_spin_orbit_per_eV_per_atom": 0.34, "dimensions_of_bonding": 2, "is_polar": false, "nearest_neighbours_Å": {"Au–Se": 2.51, "Nb–Se": 2.61}, "neighbours": {"Au": "4 Se (2 at 2.51 and 2 at 2.52 Å) [AuSe₄ square, angles 84 to 96°]", "Nb": "7 Se (2 at 2.61, 4 at 2.63 and 1 at 2.76 Å)", "Se1": "1 Au at 2.51 Å and 2 Nb at 2.63 Å", "Se2": "1 Au at 2.52 Å, 2 Nb at 2.61 Å and 1 Se at 3.11 Å", "Se3": "3 Nb (2 at 2.63 and 1 at 2.76 Å) and 1 Se at 3.11 Å"}, "shortest_distances_of_other_pairs_Å": {"Au–Nb": 3.38, "Au–Au": 3.42, "Nb–Nb": 3.42}, "lowest_mixture_of_other_formulas": [{"formula": "AuNb8Se20", "space_group": "C2/m", "share_of_atoms": 0.644, "formation_energy_eV_per_atom": -0.864, "structure_is_by_analogy": true}, {"formula": "AuSe", "space_group": "C2/m", "share_of_atoms": 0.178, "formation_energy_eV_per_atom": -0.088, "structure_is_from": "the Materials Project"}, {"formula": "NbSe3", "space_group": "P2_1/m", "share_of_atoms": 0.178, "formation_energy_eV_per_atom": -0.801, "structure_is_from": "the Materials Project"}], "energy_above_that_mixture_meV_per_atom": 20}, "notes_on_the_results": {"notes": ["Through its 4 Se, Au shares edges with 4 Nb. Through its 7 Se, Nb shares faces with 2 Nb, and edges with 2 Au and 2 Nb.", "The strongest bonds, judged by their lengths, form layers, and the shortest contact between those is Se–Se at 3.56 Å.", "No lower state came from starting with parallel or opposed spins."]}, "run_times": {"relaxation_and_ground_state": ["The learned potential PET-MAD, first guess at the structure, which DFT may not use (9 atoms): 18 s on 4 vCPUs (Intel Xeon).", "r²SCAN+rVV10 single point, 9 runs: from 12 s (9 atoms, 240 k-points, light settings) to 80 s (18 atoms, 90 k-points, spin-polarised, light settings) on 4 vCPUs (Intel Xeon), summing to 5.5 min.", "r²SCAN+rVV10 single point, 2 runs (spin-polarised, light settings): 9 s (9 atoms, 180 k-points) and 17 s (18 atoms, 90 k-points) on 16 vCPUs (AMD EPYC).", "r²SCAN+rVV10 relaxation, 2 runs (9 atoms): 38 s (432 k-points, 4 steps) and 42 s (225 k-points, 9 steps) on 4 vCPUs.", "r²SCAN+rVV10 single point with band energies (9 atoms, 225 k-points, bands at 314 k-points): 29 s on 4 vCPUs (Intel Xeon 6975P-C).", "r²SCAN+rVV10 single point with density of states (9 atoms, 108 k-points, 864-point k-mesh for the density of states): 21 s on 4 vCPUs (AMD EPYC 9R45).", "r²SCAN+rVV10+SOC single point with density of states (9 atoms, 108 k-points, 864-point k-mesh for the density of states): 43 s on 16 vCPUs (AMD EPYC).", "Together these used 50 vCPU-minutes."]}}